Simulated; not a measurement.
{"formula": "Cu3Si", "space_group": "Cmcm", "property": "electric field gradients and quadrupole couplings", "method": {"name": "r²SCAN", "program": "dft", "known_error": "In our tests on 74 crystals, 83 quadrupole couplings of various elements lay typically 10% from the measured ones, and within 25% four times in five, though small ones can be far off."}, "caution": "Some of these results are doubtful; see the notes after them.", "values": {"sites": null}, "structure": {"cell": {"a": 5.134, "b": 35.499, "c": 4.088}, "sites": [["Cu", "4c", 0, 0.0422, 0.25], ["Cu", "4c", 0, 0.1681, 0.25], ["Cu", "4c", 0, 0.2932, 0.25], ["Cu", "4c", 0, 0.418, 0.25], ["Cu", "8g", 0.2487, 0.1041, 0.25], ["Cu", "8g", 0.2492, 0.4791, 0.25], ["Cu", "8g", 0.2494, 0.2292, 0.25], ["Cu", "8g", 0.2496, 0.3542, 0.25], ["Si", "4c", 0, 0.5415, 0.25], ["Si", "4c", 0, 0.6651, 0.25], ["Si", "4c", 0, 0.79, 0.25], ["Si", "4c", 0, 0.9151, 0.25]], "relaxed_in": "r²SCAN", "starting_structure": "a guess, made by putting other elements into another crystal's structure, and relaxing or resizing it with learned potentials"}, "ground_state": {"method": "r²SCAN", "program": "dft", "energy_above_hull_meV_per_atom": 15, "magnetic_order": "none"}, "notes_on_the_results": {"notes": ["The gradients are for atoms at rest. Vzz is the tensor's principal value of largest size, in 10²¹ V/m², and η its asymmetry. C_Q is the size of eQVzz/h, for ⁶³Cu, which has spin 3/2 and Q = −220 mb (Stone, IAEA, INDC(NDS)-0833, 2021). A site's number counts its element's sites in the structure's order. None is given as a value, since a gradient at Cu didn't settle.", "At Cu1, Vzz = −1.13 along b and η = 0.03, so ⁶³Cu has C_Q = 6.03 MHz and its NQR line at 3.02 MHz. A coarser mesh of k-points changes it by 21%.", "At Cu2, Vzz = −1.35 along b and η = 0.24, so ⁶³Cu has C_Q = 7.21 MHz and its NQR line at 3.64 MHz. A coarser mesh of k-points changes it by 17%.", "At Cu3, Vzz = −1.47 along b and η = 0.18, so ⁶³Cu has C_Q = 7.81 MHz and its NQR line at 3.92 MHz. A coarser mesh of k-points changes it by 13%.", "At Cu4, Vzz = −1.27 along b and η = 0.03, so ⁶³Cu has C_Q = 6.74 MHz and its NQR line at 3.37 MHz. A coarser mesh of k-points changes it by 17%.", "The gradient at Cu5 didn't settle, since its Vzz of about −0.80 changes by 0.21 on a coarser mesh of k-points.", "At Cu6, Vzz = −1.19 at 27° to its shortest bond (to Cu) and η = 0.38, so ⁶³Cu has C_Q = 6.30 MHz and its NQR line at 3.23 MHz. A coarser mesh of k-points changes it by 15%.", "The gradient at Cu7 didn't settle, since its Vzz of about −0.58 changes by 0.18 on a coarser mesh of k-points.", "The gradient at Cu8 didn't settle, since its Vzz of about −0.55 changes by 0.20 on a coarser mesh of k-points.", "By Löwdin's projections, Cu2's d orbitals hold 9.74 electrons, and dxy + dx²−y² − (dxz + dyz)/2 − dz² is −0.02, with z along the axis of Vzz; Cu3's d orbitals hold 9.74 electrons, and dxy + dx²−y² − (dxz + dyz)/2 − dz² is −0.03, with z along the axis of Vzz; Cu4's d orbitals hold 9.74 electrons, and dxy + dx²−y² − (dxz + dyz)/2 − dz² is −0.03, with z along the axis of Vzz. These counts move charge from anions to cations, so they compare only between sites with like neighbours, and to about 0.03 electron. A positive imbalance makes Vzz more positive, but uneven p orbitals, which aren't counted, often outweigh it.", "Vzz at other sites: Si1 −0.42, Si2 +0.63 (with η = 0.84, so of unsure sign), Si3 +0.63 (with η = 0.89, so of unsure sign), Si4 −0.49 (with η = 0.94, so of unsure sign). Vzz at Si4 is unsure, since it changes much with the k-points.", "At another element's site that isn't called unsure, a coarser mesh of k-points may change the gradient by up to a quarter, or by 0.04 × 10²¹ V/m² where it is small."]}, "run_times": {"this_property": ["r²SCAN single point with electric field gradients, 2 runs (32 atoms): 40 s (144 k-points) and 45 s (252 k-points) on 16 vCPUs (AMD EPYC).", "r²SCAN single point (32 atoms, 224 k-points): 90 s on 16 vCPUs (AMD EPYC).", "Together these used 47 vCPU-minutes."]}}